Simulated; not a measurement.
{"fragment": "C2H2", "formula": "C2H2", "face": "β-Mo₂N(001)", "about": "Part of a network of reactions for the thermal atomic layer deposition of Mo2N on itself. The slab was cut from the crystal at rev-vdW-DF2's lattice (a = 4.244, c = 7.987 Å), and is 10.3 Å thick, with its lowest 67% of atoms held and Mo and N outermost. In rev-vdW-DF2 it had the lowest surface energy of 12 endings with the film's own formula, of 8 low-index faces that aren't polar, each in its smallest cell. In rev-vdW-DF2's tests of this slab with Cl, CO and an adatom, a finer k-mesh than the energies' moved an energy of adsorption by up to 0.03 eV (1.3%), a wider cell (where the site was the same) by 0.01 eV (0.4%), and more held layers by 0.01 eV (0.6%), where the percentages are of those energies' mean size. In rev-vdW-DF2 3.5% of the bulk crystal's phonon modes are imaginary, down to 125i cm⁻¹, so it may distort, though this slab didn't. By that functional's static energies this ending would take up more N wherever the film is stable, so a lone fragment here binds to a face that would probably be partly covered. Vibrations are taken on a rigid slab, so by the reduced mass the stretch of a bond to one of its N, other than H's, can be a quarter or more too low. The film is taken to be this form of the crystal, though it may grow in another, or be amorphous.", "method": "Plane-wave PAW DFT. rev-vdW-DF2 made the structures and vibrations, from starts that learned potentials proposed, and r²SCAN+rVV10, optB88-vdW and RPBE are single points on those structures. optB88-vdW is close kin to rev-vdW-DF2, so their agreement shows little, and RPBE has no dispersion, so it binds large fragments too weakly. A star marks what is adsorbed. Each fragment is alone in its cell on a clean face, where a film that grows is crowded and rough. Energies are electronic, with no zero-point energy unless they say so. The slab is Mo72N36, with its lowest 72 atoms held, in a cell of 1.08 nm² by 25 Å, with a dipole correction. Its k-mesh is 2×2 shifted for structures and 3×3 shifted for energies, which are extrapolated from a Gaussian smearing of 0.2 eV. Each energy had a search for lower electronic states. rev-vdW-DF2's also tested for a magnet, and the other methods have spin only where it found one. Free molecules and solids were relaxed in rev-vdW-DF2 too, in cells and meshes of their own, and each method has one cutoff for them and the slab. Atoms count as bonded within 1.22 times the sum of their covalent radii plus 0.1 Å, and hollows of different stacking aren't told apart. Wavenumbers are with the slab held still, so by the reduced mass the stretch of a bond to one of its atoms is too low, by up to about half where that atom is much the lighter.", "search": "The learned potential PET-MAD relaxed 40 starts, which were made by docking it at random sites. It then tried 16 changes to the lowest. Another learned potential relaxed 96 more starts. DFT relaxed 3 of the proposed structures.", "known_errors": ["Against 9 binding energies of H, O and small molecules on Ru, Rh and Ir, derived from measurements, the mean absolute error was 0.33 eV (29% of the mean size) in rev-vdW-DF2, 0.49 (43%) in r²SCAN+rVV10, 0.33 (29%) in optB88-vdW and 0.29 (25%) in RPBE. In rev-vdW-DF2, all of them were too strong. RPBE's error is mostly that of NH₃ and two alkanes, which it binds too weakly or not at all. In rev-vdW-DF2, 7 differences between them of over 0.2 eV (0.61 on average) were 25% off, and 100% had the right sign. So rev-vdW-DF2 missed our pass mark (0.2 eV and 25%, with differences under 50% off and 85% right in sign). Trends between faces are barely tested. No measured case had a halogen, a precursor or a large ligand, or was on Mo or a compound.", "A random 75 early fragments were searched again, about three times as hard and from another seed. In rev-vdW-DF2 that found a state over 0.1 eV lower (3% of a mean formation energy) in 6 of them, by at most 0.8 eV. The larger ones among them had had about 50 to 65 starts on PET-MAD, where later ones have 112."], "adsorption_energy_eV": {"reaction": "C2H2(g) → C2H2*", "rev-vdW-DF2": -2.76, "r²SCAN+rVV10": -2.93, "optB88-vdW": -2.66, "RPBE": -1.91, "range": "1.02 eV, 40% of their mean size (0.27 eV without RPBE)", "signs": "agree"}, "formation_energy_eV": {"reaction": "2 CH4(g) → C2H2* + 3 H2(g)", "rev-vdW-DF2": 1.74, "r²SCAN+rVV10": 1.98, "optB88-vdW": 1.77, "RPBE": 2.62, "range": "0.88 eV, 43% of their mean size (0.24 eV without RPBE)", "signs": "agree"}, "desorption": {"about": "Whole, by detailed balance with an ideal gas, assuming that every collision sticks with no barrier, on 15 sites a nm². It may react sooner. The adsorbate's atoms vibrate harmonically on a rigid slab, with imaginary modes and those under 50 cm⁻¹ raised to that, which understates the entropy of what is loosely bound.", "°C": [200, 300, 400], "rev-vdW-DF2_zero_point_change_on_adsorbing_eV": 0.01, "free_energy_of_adsorption_at_10_Pa_eV": {"rev-vdW-DF2": [-1.59, -1.34, -1.09], "r²SCAN+rVV10": [-1.76, -1.51, -1.27], "optB88-vdW": [-1.49, -1.24, -0.99], "RPBE": [-0.74, -0.5, -0.25]}, "log10_rate_constant_per_s": {"rev-vdW-DF2": [-12.7, -7.6, -4.1], "r²SCAN+rVV10": [-14.6, -9.2, -5.4], "optB88-vdW": [-11.6, -6.7, -3.3], "RPBE": [-3.7, -0.2, 2.3], "range": [10.9, 9.0, 7.7], "range_without_RPBE": [3.0, 2.5, 2.1]}}, "in_rev-vdW-DF2": {"bonded": "C to 2 Mo (×2)", "bonds_to_the_slab_Å": {"C1–Mo(s)": [2.1, 2.29], "C3–Mo(s)": [2.13, 2.31]}, "own_bonds_Å": {"C1–H2": 1.11, "C1–C3": 1.42, "C3–H4": 1.11}, "bader_charge_e": -0.97, "bader_charges_e": {"C1": -0.51, "H2": 0.03, "C3": -0.52, "H4": 0.03}, "work_function_eV": {"clean": 4.15, "with_it": 4.18}, "d_band_centre_of_the_bonded_atoms_when_clean_eV": -0.3, "largest_move_of_a_slab_atom_Å": 0.14, "wavenumbers_cm-1": "224 240 361 396 457 473 597 891 1093 1181 2845 2884", "poses_and_their_eV_above_it_on_the_structures_mesh": [["C to 2 Mo (×2)", 0.0], ["C to 3 Mo (×2)", 0.04], ["C to 2 Mo (×2)", 0.06]], "structure_Å": "C1 0.00 0.00 1.26; H2 -0.62 0.37 2.11; C3 1.41 0.06 1.25; H4 2.00 0.46 2.11; Mo(s) -0.69 -1.25 -0.28; Mo(s) -0.65 1.62 -0.23; Mo(s) 2.24 1.59 -0.27; Mo(s) 2.25 -1.26 -0.20"}, "run_times": ["a search for a fragment's poses with the learned potential PET-MAD (112 atoms): 255 s on 16 vCPUs (AMD EPYC).", "relaxations with a learned potential, and not DFT (112 atoms): 16 s on one shared H100.", "rev-vdW-DF2 relaxation of a slab, 4 runs (108 to 112 atoms): 56 to 504 s each on 16 vCPUs (AMD EPYC, Intel Xeon).", "rev-vdW-DF2 single point on a slab, with a search for lower electronic states, 4 runs (108 to 112 atoms): 35 to 473 s each on 16 vCPUs (AMD EPYC, Intel Xeon).", "r²SCAN+rVV10 single point on a slab, with a search for lower electronic states, 2 runs (108 to 112 atoms): 260 to 332 s each on 16 vCPUs (Intel Xeon).", "optB88-vdW single point on a slab, with a search for lower electronic states, 2 runs (108 to 112 atoms): 222 to 247 s each on 16 vCPUs (Intel Xeon).", "RPBE single point on a slab, with a search for lower electronic states, 2 runs (108 to 112 atoms): 60 to 180 s each on 16 vCPUs (AMD EPYC, Intel Xeon).", "rev-vdW-DF2 force constants of an adsorbate by finite differences in the DFT code (112 atoms): 985 s on 16 vCPUs (Intel Xeon)."]}